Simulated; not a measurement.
{"material": "amorphous B₄₄N₄₁H₈C₇ at 2.928 g/cm³", "nominal_atomic_percent": {"B": 44.0, "C": 7.0, "H": 8.0, "N": 41.0}, "how_its_cells_were_made": "Learned potentials (NEPs) cooled 6 melts of about 106 atoms (starting temperature 4000 K) at 35 to 560 K/ps, at the stated density. Of several coolings of each, the amorphous one of lowest energy was annealed by the learned potential PET-MAD. The amorphous ones were 6 from NEP89. VASP, in r²SCAN+rVV10 without spin, then relaxed each glass's atoms at 0 K. Springs hindered gas molecules from forming while it was hot. The density is an input. So fast a quench leaves far more dangling bonds than a real film has, and the composition may really crystallise or unmix.", "cell": "Number 6 of 6. One cell's values scatter about the glass's.", "atoms_in_the_cell": {"B": 46, "C": 7, "H": 9, "N": 43}, "structure": {"method": "A learned potential's quench, last relaxed in r²SCAN+rVV10 by our DFT code.", "cubic_cell_side_angstrom": 8.778, "positions_angstrom": {"B": [[2.9, 8.77, 3.99], [8.65, 3.52, 7.42], [2.04, 7.8, 0.25], [4.9, 7.23, 3.63], [0.14, 7.66, 5.57], [3.17, 6.23, 7.24], [0.86, 5.84, 7.98], [1.75, 4.52, 6.47], [8.62, 5.14, 5.02], [2.15, 1.98, 3.18], [8.68, 6.93, 1.36], [6.39, 2.54, 6.56], [2.95, 1.42, 0.82], [8.72, 2.33, 2.28], [5.79, 4.77, 1.12], [7.3, 6.42, 6.6], [6.93, 4.7, 5.03], [3.08, 3.58, 5.06], [0.26, 0.76, 4.14], [1.07, 5.07, 2.58], [6.52, 5.54, 3.72], [0.78, 2.92, 5.08], [4.31, 4.85, 3.09], [5.06, 5.57, 6.79], [4.29, 1.27, 7.41], [7.11, 8.17, 3.98], [6.42, 6.81, 8.73], [6.29, 2.45, 8.63], [2.1, 2.35, 7.34], [1.65, 3.47, 0.8], [6.46, 0.14, 7.49], [2.1, 8.7, 6.96], [2.97, 1.37, 5.1], [5.02, 3.07, 4.76], [5.38, 0.31, 0.87], [6.51, 3.42, 2.31], [5.13, 0.74, 4.33], [1.1, 0.07, 2.11], [8.53, 8.07, 8.03], [0.44, 1.49, 0.19], [8.14, 5.07, 0.66], [2.85, 7.02, 2.58], [3.84, 3.63, 7.71], [8.65, 1.22, 6.51], [7.22, 2.11, 4.26], [4.21, 8.27, 8.2]], "C": [[5.16, 7.48, 0.46], [4.36, 5.21, 0.78], [8.29, 8.37, 1.63], [3.56, 4.39, 1.78], [4.18, 6.61, 0.91], [4.14, 5.14, 8.04], [8.09, 0.42, 0.33]], "H": [[6.9, 0.69, 5.66], [3.88, 6.39, 5.12], [5.38, 0.53, 2.03], [3.87, 3.41, 1.53], [7.52, 8.66, 2.31], [4.87, 8.25, 6.18], [1.9, 5.38, 4.42], [4.1, 2.06, 2.51], [6.78, 4.2, 7.6]], "N": [[7.19, 3.25, 7.58], [6.42, 5.39, 6.33], [0.61, 8.6, 6.69], [0.84, 1.31, 2.94], [6.82, 5.57, 0.41], [2.04, 8.05, 3.1], [8.65, 5.58, 1.91], [1.7, 0.49, 0.72], [4.17, 4.14, 4.43], [6.06, 3.23, 1.03], [5.89, 4.72, 2.69], [0.65, 7.07, 8.77], [8.53, 8.24, 4.36], [3.93, 6.29, 3.25], [6.45, 3.13, 5.1], [7.16, 7.52, 7.62], [5.04, 8.77, 7.03], [8.69, 1.8, 5.05], [0.59, 2.12, 7.5], [3.17, 1.76, 2.27], [2.1, 4.41, 1.78], [6.51, 0.74, 4.09], [6.32, 7.01, 3.72], [4.08, 6.29, 6.1], [2.87, 7.74, 7.74], [1.0, 5.22, 3.98], [2.1, 2.69, 4.48], [8.51, 6.37, 5.87], [5.05, 2.55, 7.43], [0.46, 2.7, 1.04], [2.83, 3.55, 6.51], [4.4, 1.8, 4.89], [2.82, 1.17, 6.68], [0.48, 3.97, 6.02], [4.31, 8.43, 4.07], [0.21, 4.65, 8.36], [6.61, 0.86, 0.07], [7.13, 1.09, 6.57], [4.11, 0.85, 0.11], [7.58, 2.7, 2.96], [1.83, 5.76, 6.97], [2.67, 2.81, 8.67], [2.89, 7.02, 1.18]]}}, "density": {"method": "It's an input.", "g_per_cm3": 2.93}, "pressure": {"method": "The static pressure at that density, in r²SCAN+rVV10 by our DFT code.", "known_error": "It was within 1.5 GPa of VASP's in 19 films. It depends on the quench, and isn't a prediction of a deposited film's stress.", "caution": "Some of these results are doubtful; see the notes after them.", "gpa": 20.3, "notes_on_the_results": {"caution": ["At this density the quenched network is strongly compressed, so the values below aren't those of a film that is free of stress."]}}, "thermal_conductivity": {"method": "Calculated by the harmonic theory of Allen and Feldman, in r²SCAN+rVV10 without spin, by our plane-wave PAW DFT code. That relaxed the cell's atoms again at its volume, to 0.003 eV/Å, and found its force constants by perturbation theory, at 500 eV and the k-point (¼, ¼, ¼). They were interpolated to 4×4×4 wavevectors, with the long-ranged forces of the Born charges. A mode's diffusivity sums its couplings to the others by the heat flux, and we gave that sum's delta function a Gaussian's standard deviation of 2.6 meV, which is four spacings of the lower half of the modes. The modes have Bose–Einstein statistics, and the structure is frozen at every temperature. Anharmonicity, the long free paths of sound waves, any electrons' heat and a film's interfaces are left out.", "known_error": "It failed its check, and can read far too low. For 17 films of silicon nitride, silicon and carbon at room temperature, it gave a median 0.7 of the measured value, and 0.4 to 1.0 for eight in ten. It told them apart no better than one constant does. Hydrogenated silicon came out at a third of the measured value, and a bulk diamond-like carbon at under a tenth. Three carbon films read 0.8 to 1.5 at room temperature, and 0.4 to 0.9 at 100 K.", "cautions": ["Some of these results are doubtful; see the notes after them."], "at_300_k_w_per_m_k": 1.84, "along_x_y_and_z_at_300_k_w_per_m_k": [1.99, 1.98, 1.56], "by_temperature_w_per_m_k": {"100 K": 0.446, "150 K": 0.823, "200 K": 1.2, "250 K": 1.55, "300 K": 1.84, "400 K": 2.29, "500 K": 2.59, "600 K": 2.79}, "notes_on_the_results": {"cautions": ["In this cell, halving or doubling the Gaussian changes the value at 300 K by 11%.", "In this cell, halving or doubling the Gaussian changes the value at 100 K by 34%."]}}, "dielectric_response": {"method": "Perturbation theory in r²SCAN+rVV10 by our DFT code, on a shifted 2×2×2 mesh, with the ions' part from the harmonic modes at Γ. One soft mode can dominate that part in a cell.", "known_error": "These weren't checked against measurements, and defect levels in a quenched cell's gap can inflate them. In 16 cells the electronic constant was a median 7% above that of a method in VASP, and the static one 11%.", "electronic_dielectric_constant": 5.1, "static_dielectric_constant": 8.14, "mean_born_charges_e": {"B": 1.97, "C": -0.44, "H": 0.32, "N": -2.1}}, "run_times": ["r²SCAN+rVV10 relaxation, perturbation theory with a field and Allen–Feldman sums in our DFT code (105 atoms): 357 s on 16 vCPUs (AMD EPYC)."]}